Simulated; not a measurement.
{"formula": "Na2Ni2TiS4", "space_group": "C2/m", "property": "magnetic ground state among collinear orders", "method": {"name": "r²SCAN", "program": "dft", "known_error": "On metals of V to Ni other than oxides and halides in our tests, it told rightly whether a magnet has a net moment or is an antiferromagnet in 82 of 96, made strong magnets' net moments 14% too large on average, and gave moments to 13 of 22 that have no magnetic order. Its competing phases and elements may have used any of our builds. Put on one zero, their energies agreed within 0.13 meV per atom in nine of ten, but about one magnetic run in fifty ended in another state."}, "notes": ["The moments are spins alone, and a site's is that within a sphere whose radius is about 0.4 of its atom's shortest bond.", "A label such as S1 counts that element's sites, in the structure's order.", "Moments that are too large can reverse the polarisation's sign, as they do in iron.", "In our tests r²SCAN made most magnetic metals' net moments too large, a few by over half. A weak moment can be several times too large, and even a large one may not be real."], "caution": "Some of these results are doubtful; see the notes after them.", "structure": {"cell": {"a": 13.262, "b": 3.547, "c": 6.919, "beta": 110.86}, "sites": [["Na", "4i", 0.1325, 0, 0.5566], ["Ni", "4i", 0.3184, 0, 0.0087], ["Ti", "2a", 0, 0, 0], ["S", "4i", 0.2005, 0, 0.1938], ["S", "4i", 0.4865, 0, 0.2388]], "relaxed_in": "r²SCAN", "starting_structure": "a calculated one from the Alexandria database"}, "values": {"magnetic_order": "ferrimagnetic", "kind_of_order_is_decided_in_this_method": false, "net_moment_μB_per_formula_unit": 1.65, "magnetisation_T": 0.13, "site_moments_μB": {"Ni": 0.77, "Ti": -0.26, "S1": 0.11, "S2": 0.05}, "spin_polarisation_at_fermi_level_percent": -53, "list_of_orders": [{"order": "parallel spins on Ni with Ti opposed", "energy_meV_per_magnetic_atom": 0}, {"order": "spins opposed in none of the Ni–Ni pairs at 2.51 Å, none at 4.86 Å and all at 6.79 Å", "energy_meV_per_magnetic_atom": 2.0}, {"order": "spins opposed in 1/4 of the Ni–Ni pairs at 2.51 Å, half at 4.86 Å and half at 6.79 Å (0.6 μB on Ni)", "energy_meV_per_magnetic_atom": 26}, {"order": "spins opposed in none of the Ni–Ni pairs at 2.51 Å, all at 4.86 Å and all at 6.79 Å (0.6 μB on Ni)", "energy_meV_per_magnetic_atom": 29}]}, "ground_state": {"method": "r²SCAN", "program": "dft", "energy_above_hull_meV_per_atom": 30}, "notes_on_the_results": {"notes": ["By their coarse meshes of k-points, the list's energies can be several meV off.", "The polarisation is averaged over about 0.1 eV, and is negative since it favours the minority spin.", "The magnetic order is undecided, since the lowest states are too close to rank with confidence. One of them has opposed spins and no net moment, and the values are for another.", "This is the lowest state found from 14 collinear starts. The list's distances and energies, per Ni, are from rougher runs with fewer k-points, on the structure relaxed from parallel spins. With the full k-points, and relaxed only where that promised a gain, the best other state whose large spins aren't parallel lies 1.8 meV per Ni higher. The list leaves out further states, from +30 up."]}}